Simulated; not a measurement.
{"formula": "Bi2NiTcO6", "space_group": "P2_1/c", "property": "electric field gradients and quadrupole couplings", "method": {"name": "r²SCAN+U (U = 2.4 eV on Ni)", "program": "our DFT code", "known_error": "In our tests on 74 crystals, none a known magnet or with a U, 83 quadrupole couplings lay typically 10% from the measured ones, but small ones can be far off, and in four salts with nearly degenerate d orbitals Fe's Mössbauer splittings were mostly 1.6 to 3 times too large."}, "notes": ["The gradients are for atoms at rest. Vzz is the tensor's principal value of largest size. A coupling is the size of eQVzz/h, for the isotope's tabulated quadrupole moment Q (Stone, IAEA, INDC(NDS)-0833, 2021, and for Bi arXiv:2503.19488). A site's number counts its element's sites in the structure's order. The gradients are calculated with harder PAW data than usual, which can change the gradients at elements other than Bi by about a tenth.", "Spin–orbit coupling is left out, which can move the gradients at and beside Bi. In our tests it moved some heavy elements' by next to nothing, and Bi's in Bi₂Se₃ by over half.", "The gradient at Ni is less sure than the known error says. In our repeats of gradients over 0.3 × 10²¹ V/m² that passed our other checks, our DFT code's and VASP's sizes differed by over a quarter at 17 of 48 sites of Ni and 12 of 44 of Ir, against 4% of all others.", "The gradients are those of the magnetic state, whose order, uneven filling of the orbitals or slight distortion can give a site a gradient or an asymmetry that the structure's symmetry forbids. Where it makes a site's atoms differ, the largest is given. An NQR line leaves out the hyperfine field of that order, which would split it.", "The remaining notes are on the crystal's structure and ground state.", "With spin–orbit coupling a gap in r²SCAN+U is usually too narrow, so it needn't be nearer the real one than the gap without.", "r²SCAN+U can choose the wrong magnetic order, or give one to a crystal that really has none."], "caution": "The crystal's structure or ground state is in some doubt; see the notes after the results.", "structure": {"cell": {"a": 5.445, "b": 5.76, "c": 9.547, "beta": 124.96}, "sites": [["Bi", "4e", 0.2579, 0.0528, 0.7481], ["Ni", "2a", 0, 0, 0], ["Tc", "2d", 0.5, 0, 0.5], ["O", "4e", 0.1464, 0.0331, 0.2532], ["O", "4e", 0.2337, 0.6857, 0.0444], ["O", "4e", 0.3693, 0.201, 0.0508]], "relaxed_in": "r²SCAN+U (U = 2.4 eV on Ni)", "starting_structure": "a calculated one from the Alexandria database"}, "values": {"sites": {"Bi": {"Vzz_1e21_V_per_m2": -12.6, "asymmetry": 0.46, "Vzz_axis": "at 40° to its shortest bond (to O)", "isotope": "209Bi", "quadrupole_coupling_size_MHz": 129, "highest_NQR_line_MHz": 21.1}, "Ni": {"Vzz_1e21_V_per_m2": -1.24, "asymmetry": 0.37, "isotope": "61Ni", "quadrupole_coupling_size_MHz": 4.85, "highest_NQR_line_MHz": 2.48}, "Tc": {"Vzz_1e21_V_per_m2": 1.59, "asymmetry": 0.52, "isotope": "99Tc", "quadrupole_coupling_size_MHz": 4.97, "highest_NQR_line_MHz": 0.809}, "O1": {"Vzz_1e21_V_per_m2": -4.39, "asymmetry": 0.34, "isotope": "17O", "quadrupole_coupling_size_MHz": 2.72, "highest_NQR_line_MHz": 0.797}, "O2": {"Vzz_1e21_V_per_m2": 3.29, "asymmetry": 0.64, "isotope": "17O", "quadrupole_coupling_size_MHz": 2.04, "highest_NQR_line_MHz": 0.572}, "O3": {"Vzz_1e21_V_per_m2": 3.84, "asymmetry": 0.4, "isotope": "17O", "quadrupole_coupling_size_MHz": 2.38, "highest_NQR_line_MHz": 0.692}}}, "ground_state": {"method": "r²SCAN+U", "program": "our DFT code", "energy_above_hull_meV_per_atom": 32, "magnetic_order": "ferrimagnetic", "kind_of_order_is_decided_in_this_method": false}, "notes_on_the_results": {"notes": ["By Löwdin's projections, Bi's p orbital along the axis of Vzz holds 0.54 electrons, and the two across it 0.53 each on average. These counts move charge from anions to cations, so they compare only between sites with like neighbours, and to about 0.03 electron. In our tests an imbalance of under 0.2 electron followed the gradient poorly.", "The remaining notes are on the crystal's structure and ground state.", "The magnetic order is undecided, since the lowest states are too close to rank with confidence.", "The gap depends on the order: in r²SCAN+U and on the same k-points, another state, with opposed spins and no net moment, has a gap that is 0.39 eV wider.", "The crystal has moments on Tc, which has no U, and in our tests on such compounds the gap in r²SCAN+U was typically a third of HSE06's."]}, "run_times": {"this_property": ["Our DFT code, r²SCAN+U single point with electric field gradients (20 atoms, 192 k-points, spin-polarised, 800 eV cutoff): 2.6 min on 16 vCPUs (Intel Xeon).", "Our DFT code, r²SCAN+U single point (20 atoms, 192 k-points, spin-polarised): 71 s on 16 vCPUs (Intel Xeon).", "Together these used 61 vCPU-minutes."]}}